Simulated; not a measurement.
{"formula": "Co2P2O7", "space_group": "P-1", "property": "quasiparticle band gap", "method": {"name": "G₀W₀ from r²SCAN, without phonons or spin–orbit coupling, but for the values that name the coupling", "program": "VASP 6.6.1", "known_error": "In our tests on 16 magnetic insulators of 3d metals, G₀W₀ from r²SCAN missed the measured gap, mostly an optical one, by 0.35 eV on average and by 1.1 at worst, and was usually too narrow."}, "notes": ["The d orbitals of Co are filled as in the ground state, but neither r²SCAN nor G₀W₀ has a U.", "Whether the gap is direct is judged in the zone of the magnetic cell, which is twice as large as the crystal's primitive cell and folds its bands.", "Excitations within a partly filled d shell can absorb light far below this gap.", "VASP gives the quasiparticle levels, in the ground state's magnetic order, and our own scripts extrapolate them in k-points and basis and interpolate them between k-points.", "The remaining notes are on the crystal's structure and ground state.", "The crystal's structure is within 0.1 Å of space group C2/m.", "r²SCAN+U can choose the wrong magnetic order, or give one to a crystal that really has none.", "With a U, an order of the d orbitals can distort a crystal far more than it really does."], "values": {"band_gap_eV": 4.77, "gap_type": "indirect, but nearly direct", "least_direct_gap_eV": 4.83, "numerical_error_eV": 0.19, "band_gap_with_spin_orbit_eV": 4.77, "band_gap_in_r²SCAN_eV": 1.81, "quasiparticle_weight_at_valence_top": 0.72, "quasiparticle_weight_at_conduction_bottom": 0.71}, "structure": {"cell": {"a": 4.496, "b": 5.278, "c": 5.306, "alpha": 103.89, "beta": 97.86, "gamma": 98.05}, "sites": [["Co", "2i", 0.4953, 0.3082, 0.6871], ["P", "2i", 0.0926, 0.7794, 0.7838], ["O", "1a", 0, 0, 0], ["O", "2i", 0.2126, 0.379, 0.376], ["O", "2i", 0.2757, 0.6174, 0.9259], ["O", "2i", 0.2803, 0.9233, 0.6241]], "relaxed_in": "r²SCAN+U (U = 2.3 eV on Co)", "starting_structure": "a calculated one from the Materials Project"}, "ground_state": {"method": "r²SCAN+U", "program": "our DFT code", "energy_above_hull_meV_per_atom": 8, "band_gap_eV": 3.71, "magnetic_order": "antiferromagnetic"}, "notes_on_the_results": {"notes": ["By their charge within the atoms' spheres, at the nearest k-points that were calculated, the states at the top are 81% Co d and 11% O p, and those at the bottom 84% Co d. In these runs r²SCAN's own gap is 1.81 eV. The electrons' permittivity ε∞, in the RPA on r²SCAN's orbitals, is 3.2 on the finest mesh. The quasiparticles' weights Z are 0.72 at the top and 0.71 at the bottom.", "Convergence: meshes of 4 and 8 k-points, with the screening and the empty bands cut off at 100 eV, put the two edge states 5.27 eV apart. Extrapolating the mesh changes that by +0.02 eV, and extrapolating the basis by −0.52 eV. These steps are numerical, and only their sum is G₀W₀'s gap. The basis's effect was found on a coarse mesh, in the chemical cell with parallel spins, with cutoffs of up to 400 eV, and carried to these states by a fit on their orbitals. The gap's numerical error is about ±0.19 eV, mostly from the basis.", "With spin–orbit coupling and the spins along c, the gap is 4.77 eV. The shifts are those of like states in self-consistent r²SCAN+U, at the edges' k-points and others near them in energy. That run has a U of 4 eV, starts from the collinear filling of the d orbitals, and tries no other.", "The remaining notes are on the crystal's structure and ground state.", "The crystal's relaxation began in space group C2/m with 11 atoms in the primitive cell, and didn't keep that symmetry.", "The crystal lies 8 meV per atom above another structure of this formula, a measured one (COD 2006658) in space group P2_1/c."]}, "run_times": {"this_property": ["Our DFT code, r²SCAN+U single point with band energies (22 atoms, 168 k-points, bands at 1 k-point, spin-polarised): 20 s on 16 vCPUs (AMD EPYC)."]}}